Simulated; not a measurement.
{"formula": "Sr2Bi2O2Te3", "space_group": "C2/m", "property": "electronic permittivity and Born charges", "method": {"name": "HSE06 perturbation theory, with the ions held, on the structure from r²SCAN+rVV10", "program": "dft", "known_error": "In our tests of HSE06 on 19 crystals without moments, the electronic permittivity was typically 2% from the measured one, and at worst 35% too low."}, "notes": ["The indices and the reflectance, at normal incidence, hold well below the gap and above the vibrations, and the polarisability is by Clausius and Mossotti's relation. A single permittivity is a mean over directions, and the single index and the reflectance follow from the mean electronic permittivity. The principal indices are listed lowest first, and the birefringence is their spread.", "Tensors have x along a and y in the plane of a and b, and a Born tensor is that of the atom at its site's listed position, with a row for each direction of the field. An element's sites are numbered in the structure's order.", "The structure's stability wasn't tested in HSE06.", "The values leave out spin–orbit coupling.", "The remaining notes are on the crystal's structure and ground state.", "Without spin–orbit coupling, the gap in r²SCAN+rVV10 of a compound of Pb, Bi or Po can be far wider than the real one, as it is in PbTe and Bi₂Te₃.", "With spin–orbit coupling a gap in r²SCAN+rVV10 is usually too narrow, so it needn't be nearer the real one than the gap without."], "caution": "Some of these results are doubtful; see the notes after them.", "values": {"electronic_permittivity": 11.2, "refractive_index": 3.34, "principal_refractive_indices": [2.392, 3.54, 3.909], "birefringence": 1.517, "reflectance_below_the_gap": 0.291, "electronic_polarisability_Å3_per_formula_unit": 46.3, "electronic_permittivity_tensor": [[10.3, 0, 3.2], [0, 15.3, 0], [3.2, 0, 7.95]], "born_charges_e": [{"site": "Sr", "mean": 3.08, "tensor": [[2.69, 0, 0.9], [0, 2.88, 0], [0.17, 0, 3.69]]}, {"site": "Bi", "mean": 5.18, "tensor": [[4.78, 0, 0.74], [0, 7.39, 0], [1.01, 0, 3.38]]}, {"site": "O", "mean": -2.79, "tensor": [[-2.44, 0, 0.46], [0, -2.36, 0], [0.77, 0, -3.57]]}, {"site": "Te1", "mean": -3.87, "tensor": [[-3.94, 0, -1.55], [0, -5.43, 0], [-1.88, 0, -2.26]]}, {"site": "Te2", "mean": -3.54, "tensor": [[-3.06, 0, -1.33], [0, -5.2, 0], [-1.0, 0, -2.36]]}]}, "structure": {"cell": {"a": 14.221, "b": 4.276, "c": 9.644, "beta": 121.12}, "sites": [["Sr", "4i", 0.1212, 0, 0.4098], ["Bi", "4i", 0.3101, 0, 0.8599], ["O", "4i", 0.3119, 0, 0.6419], ["Te", "2a", 0, 0, 0], ["Te", "4i", 0.3726, 0, 0.2793]], "relaxed_in": "r²SCAN+rVV10", "starting_structure": "a calculated one, made by putting other elements into a structure from the Materials Project or the Crystallography Open Database and relaxing it with the learned potential PET-OMat"}, "ground_state": {"method": "r²SCAN+rVV10", "program": "dft", "energy_above_hull_meV_per_atom": 0, "magnetic_order": "none"}, "notes_on_the_results": {"notes": ["Where the gap without exact exchange is narrow or closed, as it is here, HSE06's electronic permittivity can be far off. In our test on PbS, as HSE06 relaxed it, it was 24% too low."]}, "run_times": {"this_property": ["HSE06 single point (9 atoms, 36 k-points): 19 s on 16 vCPUs (Intel Xeon).", "HSE06 DFPT permittivity and Born charges with their ground state (9 atoms, 36 k-points, further k-points of its own for the field's response): 14 min on 32 vCPUs (Intel Xeon).", "Together these used 7.7 vCPU-hours."]}}